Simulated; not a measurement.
{"material": "amorphous SiO₂/largely crystalline HfO₂ with an oxide layer of 50% In and 50% Sr", "family": "dipole layers between amorphous silica and largely crystalline hafnia", "design": {"dopant": "Sr", "codopant": "In", "share": 50}, "added_cations_1e14_per_cm2": {"In": 3.63, "Sr": 3.63}, "method": "Learned potentials made this structure. NEP89 quenched the two films, and PET-MAD relaxed them, and then, with every mass set to 25 u, melted the middle of the stack at 5000 K, held it at 3200 K for 4.5 ps, cooled it to 1400 K in 9 ps and then to 100 K, and relaxed it. r²SCAN in our DFT code at 500 eV (PAW, Γ point, dipole correction) then relaxed it for up to 12 steps, towards 0.12 eV/Å. Atoms tagged 0 stayed where the potentials put them, and those tagged 2 moved as one body. The undoped stacks' and crystalline oxides' values were calculated beforehand in our DFT code, with the same PAW files. A threshold shift is the vacuum step of a blank, which is the same stack with a layer of HfO₂, less this stack's.", "check_against_measurements": {"summary": "This method missed its check against measured shifts twice. At first, against the stack with no layer, only three of La, Al, Y, Mg and Sc had the right sign, where four were asked. The blank was brought in after that, and Ti, Ta, Sr and three lanthanides were tried, the last with Y standing in for them in the melt. Differences between layers were then 0.32 V off (root mean square), where 0.25 was allowed and predicting no change gives 0.44. Against the blank, ten of the 11 shifts were too negative, and two of the three measured as positive weren't reproduced. The most negative shift was about twice the largest reported for it, and for the four new elements with negative measured shifts, differences were no better than predicting none. So the check supports a large change's direction, and not its size. Most measured doses are unknown, and two values are inferred from abstracts. The other elements, and the gap, thickness and energy, are unchecked.", "properties": {"threshold shift": {"bar": "missed, with differences between layers 0.32 V off, where 0.25 was allowed and predicting no change gives 0.44, and two of three measured positive shifts not reproduced", "least_change_taken_as_resolved": "0.75 V"}}}, "limits": "There is no silicon channel, gate metal or fixed charge, and the layer was put at the interface by hand. The potentials have no explicit long-range electrostatics. PET-MAD's energies favour large dipoles more than r²SCAN's do, so it probably exaggerates differences between layers. The slab's free faces can set its gap. The melt's height is fixed by an assumed volume for each oxide, which the added thickness mostly repeats.", "zero_of_the_shifts": "The blank only adds HfO₂ to HfO₂, which should shift nothing, yet its vacuum step lies 0.26 ± 0.05 V from that of the stack with no layer, for an unknown cause. So the zero of these shifts is unsure by about that much, and those from the blank were mostly more negative than the measured ones.", "cells": 127, "threshold_shift_V": {"mean": -0.814, "standard_error": 0.07}, "added_thickness_angstrom": {"mean": 2.418, "standard_error": 0.026}, "slab_gap_r2SCAN_plus_HSE06_opening_eV": {"mean": 4.165, "standard_error": 0.049}, "energy_per_cation_from_crystalline_oxide_eV": {"mean": -0.475, "standard_error": 0.03}, "single_cells_shifts_V": [-0.56, -1.26, -2.97, -0.06, -1.02, -1.22, -0.62, -2.15, -0.71, -1.55, -2.27, -0.52, -1.02, -3.2, 0.52, -0.35, -1.53, -2.06, -0.33, -0.48, -1.17, -1.88, -0.46, -0.15, -1.31, 0.23, -0.05, -1.24, -1.46, 0.22, -1.4, -1.94, -0.34, -0.67, -1.15, -0.23, -1.26, -0.45, -0.69, -0.99, 0.13, -0.69, 0.11, -0.77, -0.64, -0.48, -1.11, -0.64, 0.63, -1.06, -0.8, -1.58, -1.08, -1.36, -0.32, -1.05, -1.16, -1.94, -1.39, 0.47, -1.57, -1.09, -0.76, -1.44, -0.97, 0.78, -0.83, -1.37, -0.73, -0.51, -1.12, -0.27, -1.38, -1.77, -0.71, -2.19, -1.88, -1.07, -0.29, -1.09, 0.02, -1.27, -1.08, -1.68, -1.09, -1.36, 0.24, -0.86, -1.16, 0.02, -0.06, -1.53, -0.67, -0.46, 0.92, -1.13, -0.98, -1.32, -3.14, -1.47, -0.33, -0.12, -0.98, -0.63, -0.61, -1.13, -0.42, -0.38, -0.78, -0.59, -1.38, -1.1, -1.97, 0.39, -0.51, 0.22, 0.26, 0.87, -0.84, -0.5, -0.53, 0.28, -0.45, 0.38, -0.86, 1.03, 0.16], "report": "Means over 127 cells, each ± its standard error. Learned potentials melted, quenched and relaxed them, and r²SCAN relaxed their middles further.\nLeft out: 1 because the gap was under 0.2 eV.\nThreshold shift from the blank: −0.81 ± 0.07 V. Single cells scatter by 0.79 V, with quartiles of −1.27, −0.80 and −0.34 V.\nThat is a dipole of −0.30 ± 0.03 D for each added cation, counted positive where the hafnia's side is positive.\nFrom the stack with no layer, the shift would be −0.55 ± 0.08 V. The check against measurements didn't settle which zero is better.\nFormal ionic charges on the same atoms, with no electronic screening, would give −1.40 ± 0.27 V from the blank.\nIn 4 of the cells, HSE06 at fixed atoms moves the shift by −0.02 ± 0.04 V. That isn't included.\nNo measured shift was compared for In.\nMeasured with Sr alone, in other stacks: the most negative of five caps of unknown dose (Kirsch et al., Applied Physics Letters, 2008), whose shifts were 0.25 to 0.6 V in size (Sivasubramani et al., VLSI Symposium 2007).\nIn: effective coordination number 4.6, with In–O bonds of 2.12 Å. Of its oxygens, 43% also bind Si and 56% Hf. Its depths have a standard deviation of 1.9 Å.\nSr: effective coordination number 5.2, with Sr–O bonds of 2.54 Å. Of its oxygens, 51% also bind Si and 53% Hf. Its depths have a standard deviation of 2.1 Å.\nAgainst the stack with no layer, Si–O–Si bridges change by −1.6 ± 0.2 a cell, and oxygens on just one Si by +3.3 ± 0.4. Against the blank, whose HfO₂ itself opens about two bridges, they change by +0.5 ± 0.2 and −0.8 ± 0.4.\nThickness added to the stack with no layer: +2.42 ± 0.03 Å. The melt was held 2.53 Å taller, by an assumed 34.8 Å³ for each added cation with its oxygen, so this thickness mostly repeats an input.\nGap of the whole slab: 4.16 ± 0.05 eV, against 5.09 in the blank. It is r²SCAN's mean of 3.14 eV, plus the 1.02 eV that HSE06 adds in 4 of the cells.\nIn r²SCAN the highest filled state lies 95% on O, with 31% in the two unmelted outer layers. In r²SCAN the lowest empty state lies 57% on O, 30% on In, 5% on Hf, with 5% in the two unmelted outer layers. A state's shares are as our DFT code divides it among the atoms, and another division would give other shares.\nEnergy to take in a cation from In₂O₃ (space group 206, relaxed in r²SCAN in VASP) and SrO (space group 225, relaxed in r²SCAN in VASP): −0.47 ± 0.03 eV. It includes what the fast quench leaves in the glass.\nr²SCAN's root mean square force on the melted atoms was 0.22 eV/Å before it relaxed them. The largest force left in a cell has a median of 0.11 eV/Å, and is at most 2.39.", "run_times": ["melt and quench of 2 cells with the learned potential PET-MAD, 64 runs (162 atoms): 3,182 to 5,678 s each on 4 vCPUs (AMD EPYC, Intel Xeon).", "r²SCAN relaxation in our DFT code, 128 runs (162 atoms): 132 to 921 s each on 16 vCPUs (AMD EPYC, Intel Xeon).", "HSE06 single point in our DFT code, 4 runs (162 atoms): 503 to 770 s each on 16 vCPUs (AMD EPYC)."]}